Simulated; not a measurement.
{"formula": "Np2Ir3Zn", "space_group": "R-3m", "property": "plasma frequency and Fermi velocity", "method": {"name": "r²SCAN", "program": "The DFT code and BoltzTraP2 26.3.1", "known_error": "In our tests on 28 metals, its plasma frequencies missed the measured ones by 13% in the median and were mostly too high, most of all in the magnets Fe and FeSn, at 1.7 and 2.6 times the measured."}, "notes": ["BoltzTraP2 interpolated the bands from 1469 irreducible k-points. The sums over the Fermi surface are at 300 K, without spin–orbit coupling. The plasma frequency is Drude's, unscreened. All electrons are taken to have one mean free path λ, which isn't calculated. Correlations that make electrons heavier are left out.", "In reality an actinide's 5f bands are much changed by spin–orbit coupling and by correlation, which are left out, so these figures are only a rough guide wherever those bands reach the Fermi level.", "These are the figures of the magnetic order that is given, and can change much with that order.", "The remaining notes are on the crystal's structure and ground state.", "A partly filled 5f shell has several states in r²SCAN, and a calculation can end in one that is up to 0.1 eV per atom above the lowest, with another gap and another ranking of the magnetic orders. In our tests, r²SCAN's volumes for metals with moments on uranium, plutonium or americium ran from 6% too small to 15% too large.", "The ground state's moments on neptunium are the spins alone, without the orbital moments that spin–orbit coupling brings. The real moments on neptunium, and their order, may be quite different, and in many such metals they vanish.", "DFT can miss strong correlation in the 5f bands of neptunium, so the real states at the Fermi level may be quite different.", "r²SCAN can give a metal moments that are too large, or that the real one lacks, and can choose the wrong order."], "values": {"plasma_frequency_eV": 3.13, "rms_fermi_velocity_1e5_m_per_s": 2.91, "resistivity_times_mean_free_path_1e-16_ohm_m2": 16.8, "lowest_plasma_frequency_eV": 2.98, "highest_plasma_frequency_eV": 3.39, "resistivity_times_mean_free_path_along_best_axis_1e-16_ohm_m2": 15.0, "resistivity_times_mean_free_path_along_worst_axis_1e-16_ohm_m2": 17.8, "spin_polarisation_of_current_percent": -3}, "structure": {"cell": {"a": 5.533, "c": 12.143}, "sites": [["Np", "6c", 0, 0, 0.3736], ["Ir", "9d", 0.5, 0, 0.5], ["Zn", "3a", 0, 0, 0]], "relaxed_in": "r²SCAN", "starting_structure": "a calculated one from the Alexandria database"}, "ground_state": {"method": "r²SCAN", "program": "dft", "energy_above_hull_meV_per_atom": 0, "magnetic_order": "ferromagnetic"}, "notes_on_the_results": {"notes": ["The plasma frequency is 2.98 eV in the ab plane and 3.39 along c, with a root mean square of 3.13.", "The resistivity times λ is 17.8 × 10⁻¹⁶ Ω m² in the ab plane and 15.0 along c, with a harmonic mean of 16.8.", "The mean plasma frequency is 2.18 eV for the majority spin and 2.24 eV for the minority spin, which add in squares. In these sums the two spins have 0.56 and 0.22 states per eV and atom, with root-mean-square velocities of 2.40 and 3.91 × 10⁵ m/s. With one relaxation time, the current's spin polarisation is 3%, in favour of the minority spin."]}, "run_times": {"this_property": ["r²SCAN single point with band energies, 9 runs (6 atoms, 1,024 k-points, spin-polarised): from 31 s (bands at 320 k-points) to 75 s (bands at 85 k-points) on 16 vCPUs (Intel Xeon), summing to 8.5 min.", "BoltzTraP2, band interpolation and Boltzmann transport, 4 runs (6 atoms, 14 bands): from 4 s (85 irreducible k-points) to 16 s (1,469 irreducible k-points) on 4 vCPUs (AMD EPYC), summing to 32 s.", "Together these used 2.3 vCPU-hours."]}}